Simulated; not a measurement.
{"subject": "A step of wet etching: the Si–O bond of SiH₃–OH, attacked in water by HF with H₃O⁺, with 3 further water molecules", "context": "The molecule can be a dissolved product of etching. The etchant is met in acidified HF. Clusters and etchants are crossed systematically, so this needn't be a workable etch, and one step's rate isn't a film's etch rate.", "cluster_smiles": "[SiH3:1][OH:2]", "etchant_smiles": "[FH:3].[OH3+]", "numbered_atoms": "1 is the centre, 2 leaves it, and 3 or an atom like it attacks. Protons on N, O, S and halogens are free to move, so the names are of the starting forms.", "total_charge": 1, "method": {"search": "A learned potential (OrbMol-v2), with a correction for the solvent that we fitted to DFT, searched at random for the complexes, intermediates and saddles, with protons passing directly or by way of the other molecules. It kept only paths on which the named etchant breaks the named bond, though a water may bind the centre too, and which leave the cluster's other bonds whole. So an attack by another of the molecules, on another bond or on a capping group may be faster. Most of that search ran on a quicker network that we taught to copy the potential, which then refined the lowest. All structures are closed shells, so no path by way of radicals, or of the solid's own electrons and holes, was searched.", "structures_and_vibrations": "B3LYP-D4 in PySCF, in a C-PCM continuum of water with SMD's radii (but at least 2 Å for metals), then converged the lowest candidates, followed each saddle downhill to both its ends by relaxations in short steps, and gave the vibrations, by differences of its forces. Its basis is def2-SVP on H to F, and def2-TZVP on heavier atoms without the main groups' f functions, with diffuse functions on N, chalcogens and halogens. Every structure, vibration and energy here is from DFT or beyond. ", "energies": "Final energies are single points by PySCF, in the def2-TZVPD basis with density fitting, in SMD's continuum of water at 25 °C, with SMD18's radii for Br and I and at least 2 Å for each metal. Elements past Kr have def2's scalar-relativistic core potentials, and there is no other relativity, no spin–orbit coupling and no counterpoise correction. The second continuum is C-PCM, with 1.2 times the van der Waals radii (1.32 Å for H, and at least 2.4 Å for metals) and no surface tensions. The values in a vacuum are on the same structures. There most ions with two or more negative charges don't bind their last electrons, which only the basis holds in. CCSD(T) is a composite estimate of its basis limit in a vacuum, with ωB97M-V's solvation energy added: Hartree–Fock in quadruple zeta, MP2's correlation extrapolated from triple and quadruple zeta (both by PySCF), and Psi4's DLPNO-CCSD(T) less its local MP2 in triple zeta, with its normal cut-offs, but for a tight one on pairs and looser ones on triples. The bases are jun-cc-pV(n+d)Z for H, B to F and Al to Cl, cc-pwCVnZ for the d block, and aug-cc-pwCVnZ less its highest diffuse shell for the heavier p block, with core potentials from Cu on. The d block's outer cores and the heavier p block's d shells are correlated, and other cores are frozen. On 14 small reactions of ours, the local approximation was 0.014 eV (0.6% of their mean size) from canonical CCSD(T) on average, and at most 0.04 eV (3%), and bound every complex a little too weakly.", "charges_and_bond_orders": "Charges, Wiberg's bond orders (both in intrinsic atomic orbitals) and frontier levels are ωB97M-V's in SMD. Atoms are numbered by their lines in that point's own structure, and angles are in degrees.", "free_energies": "A free energy adds to each method's energy the zero-point and thermal terms of a rigid rotor and harmonic oscillator, with Grimme's free-rotor entropy for soft modes, at 1 mol/L. Each state is the lowest arrangement that was found for it, with no symmetry number or entropy of conformers, so values are for one bond. Changes of conformer and of hydrogen bonds, the moves of protons away from an intermediate's centre or within the reactants' and products' complexes, and a metal's uptake of water are all taken to be fast.", "barriers_and_rates": "The barrier is the largest rise in free energy along the path, from the separate reactants, their complex, or any intermediate that is reached before that rise's top. B3LYP-D4, with estimated thermal terms, judges which minima off the path are so reached. But where such a minimum seemed deep enough to raise the barrier, and its way in lay within about 30 kJ/mol of that top, ωB97M-V at 25 °C settles it for all methods. Every method's barrier is along the path that is lowest by ωB97M-V, which needn't be its own lowest. Rates are Eyring's, with no tunnelling or recrossing. The continuum is that of pure water at 25 °C at every temperature, which is a rough stand-in for a hot or concentrated bath, and its own entropy is counted in the energy. Bringing molecules together costs a gas's entropy here, so a barrier from the separate reactants probably grows too fast with temperature, by roughly 15 kJ/mol in 100 K, and these rates give no reliable activation energy."}, "known_errors": "These calculations missed their check against measurements, in every method. On 31 measured rates of molecules in water, ωB97M-V's barriers are 13 kJ/mol (17%) off on average, which is over a hundredfold in rate. It orders 49 of 53 clearly different pairs of molecules' rates rightly, but its differences are about as far off as the measured ones are large. Against 19 etch rates of Si, Ge and their compounds, each taken as one site's barrier, it's 27 kJ/mol (30%) off, and orders only 16 of 21 clear pairs rightly, so it doesn't predict selectivities. Its 22 activation energies are 30 kJ/mol (51%) too low on average. No molecule tested an oxidation, fluoride's attack on Si, or any bond of Si or Ge but Si–O, and nothing tested HfO₂, ZrO₂, a low-k film or any III–V compound but AlN. For Si–O bonds, ωB97M-V's barriers are 13 kJ/mol (19%) too high on average for four methylsiloxanes with H₃O⁺ and OH⁻, but 30 (30%) too low against six etch rates of silica. In our own tests, three new searches in place of the one, with an earlier and less thorough way of following them up, moved 102 barriers by 4 kJ/mol (6%) on average, 13 of them by over 10, and by at most 26. Converging and vibrating the structures again in a triple-zeta basis on every atom moved 21 smaller cases' barriers by 1.2 kJ/mol (1.4%) on average, and by at most 4. The forces leave out the grid's response. Adding it, on a finer grid, moved 34 structures' free energies by 0.3 kJ/mol on average (0.4% of a typical barrier), and by at most 3.", "separate_reactants": {"about": "The zero of every level is the cluster alone at 1 mol/L, and the etchant together with its waters at 1 mol/L, each in the continuum. That leaves out the coming together of HF and H₃O⁺ from a dilute bath, whose free energy is +21 kJ/mol by ωB97M-V at 1 mol/L, from three waters round each.", "cluster": {"centre": "Si2", "centre's_charge": 1.05, "centre's_neighbours": [{"atoms": "Si2–O1", "group": "OH, which leaves", "length_ang": 1.662, "bond_order": 0.75, "charge": -0.92, "hydrogen_bonds_accepted": 0}, {"atoms": "Si2–H4", "group": "H", "length_ang": 1.485, "bond_order": 0.91, "charge": -0.19, "angle_from_the_leaving_atom": 111}, {"atoms": "Si2–H5", "group": "H", "length_ang": 1.485, "bond_order": 0.91, "charge": -0.19, "angle_from_the_leaving_atom": 111}, {"atoms": "Si2–H6", "group": "H", "length_ang": 1.479, "bond_order": 0.93, "charge": -0.17, "angle_from_the_leaving_atom": 105}], "highest_filled_eV": -11.033, "lowest_empty_eV": 0.998}, "etchant_with_its_waters": {"molecules": "HF + H₃O⁺ + 3 H₂O", "highest_filled_eV": -12.274, "imaginary_modes_counted_as_real_per_cm": ["30i"]}}, "mechanism": "associative: the centre takes a new group, and the bond breaks afterwards", "lowest_path_found": [{"point": "the reactants' complex", "molecules": "SiH₄O + HF + H₃O⁺ + 3 H₂O", "free_energy_at_25_C_kJ_per_mol": {"ωB97M-V": 22.1, "PBE0-D3(BJ)": 21.3, "r²SCAN-D4": 22.5, "LC-ωPBE-D3(BJ)": 25.4, "CCSD(T)": 20.7, "ωB97M-V in C-PCM": 23.7}, "energy_without_thermal_terms_by_ωB97M-V_kJ_per_mol": -32.5, "centre": "Si1", "centre's_charge": 1.05, "centre's_neighbours": [{"atoms": "Si1–O2", "group": "OH, which leaves", "length_ang": 1.667, "bond_order": 0.72, "charge": -0.87, "hydrogen_bonds_accepted": 1}, {"atoms": "Si1–H8", "group": "H", "length_ang": 1.482, "bond_order": 0.91, "charge": -0.18, "angle_from_the_leaving_atom": 110}, {"atoms": "Si1–H9", "group": "H", "length_ang": 1.483, "bond_order": 0.91, "charge": -0.18, "angle_from_the_leaving_atom": 110}, {"atoms": "Si1–H10", "group": "H", "length_ang": 1.478, "bond_order": 0.94, "charge": -0.16, "angle_from_the_leaving_atom": 105}]}, {"point": "saddle 1", "what": "Between the two ends of its descents, Si1–F3 forms, H12 moves from F3 to O4, H13 moves from O4 to O5 and H15 moves from O7 to O2.", "unstable_mode_per_cm": "240i", "that_mode_mostly_changes": ["F3–H12", "O4–H12", "Si1–F3", "O2–H15"], "free_energy_at_25_C_kJ_per_mol": {"ωB97M-V": 45.6, "PBE0-D3(BJ)": 45.6, "r²SCAN-D4": 44.3, "LC-ωPBE-D3(BJ)": 45.9, "CCSD(T)": 51.7, "ωB97M-V in C-PCM": 47.2}, "energy_without_thermal_terms_by_ωB97M-V_kJ_per_mol": -5.3, "centre": "Si1", "centre's_charge": 1.02, "centre's_neighbours": [{"atoms": "Si1–O2", "group": "OH, which leaves", "length_ang": 1.76, "bond_order": 0.56, "charge": -0.83, "hydrogen_bonds_accepted": 1}, {"atoms": "Si1–F3", "group": "F", "length_ang": 2.185, "bond_order": 0.21, "charge": -0.59, "hydrogen_bonds_accepted": 1, "angle_from_the_leaving_atom": 176}, {"atoms": "Si1–H8", "group": "H", "length_ang": 1.475, "bond_order": 0.91, "charge": -0.19, "angle_from_the_leaving_atom": 101}, {"atoms": "Si1–H9", "group": "H", "length_ang": 1.474, "bond_order": 0.92, "charge": -0.17, "angle_from_the_leaving_atom": 101}, {"atoms": "Si1–H10", "group": "H", "length_ang": 1.472, "bond_order": 0.93, "charge": -0.18, "angle_from_the_leaving_atom": 95}], "other_changing_bonds": [{"atoms": "O2–H15", "length_ang": 1.346, "bond_order": 0.3}, {"atoms": "F3–H12", "length_ang": 1.172, "bond_order": 0.38}, {"atoms": "O4–H12", "length_ang": 1.177, "bond_order": 0.45}, {"atoms": "O4–H13", "length_ang": 1.02, "bond_order": 0.66}, {"atoms": "O7–H15", "length_ang": 1.101, "bond_order": 0.53}]}, {"point": "intermediate 1", "what": "an adduct", "molecules": "SiH₅OF + H₃O⁺ + 3 H₂O", "free_energy_at_25_C_kJ_per_mol": {"ωB97M-V": 3.1, "PBE0-D3(BJ)": 10.7, "r²SCAN-D4": 13.6, "LC-ωPBE-D3(BJ)": 9.3, "CCSD(T)": 3.8, "ωB97M-V in C-PCM": 7.1}, "energy_without_thermal_terms_by_ωB97M-V_kJ_per_mol": -56.1, "centre": "Si1", "centre's_charge": 1.07, "centre's_neighbours": [{"atoms": "Si1–O2", "group": "OH₂, which leaves", "length_ang": 2.226, "bond_order": 0.25, "charge": -0.74, "hydrogen_bonds_accepted": 0}, {"atoms": "Si1–F3", "group": "F", "length_ang": 1.686, "bond_order": 0.51, "charge": -0.65, "hydrogen_bonds_accepted": 0, "angle_from_the_leaving_atom": 178}, {"atoms": "Si1–H8", "group": "H", "length_ang": 1.477, "bond_order": 0.91, "charge": -0.2, "angle_from_the_leaving_atom": 83}, {"atoms": "Si1–H9", "group": "H", "length_ang": 1.476, "bond_order": 0.91, "charge": -0.19, "angle_from_the_leaving_atom": 81}, {"atoms": "Si1–H10", "group": "H", "length_ang": 1.476, "bond_order": 0.91, "charge": -0.19, "angle_from_the_leaving_atom": 80}]}, {"point": "saddle 2", "what": "Between the two ends of its descents, Si1–O2 breaks and H13 moves from O4 to O7.", "unstable_mode_per_cm": "334i", "that_mode_mostly_changes": ["O7–H13", "O4–H13"], "free_energy_at_25_C_kJ_per_mol": {"ωB97M-V": 6.3, "PBE0-D3(BJ)": 11.3, "r²SCAN-D4": 11.3, "LC-ωPBE-D3(BJ)": 11.0, "CCSD(T)": 7.4, "ωB97M-V in C-PCM": 5.2}, "energy_without_thermal_terms_by_ωB97M-V_kJ_per_mol": -42.1, "centre": "Si1", "centre's_charge": 1.07, "centre's_neighbours": [{"atoms": "Si1–O2", "group": "OH₂, which leaves", "length_ang": 2.368, "bond_order": 0.19, "charge": -0.7, "hydrogen_bonds_accepted": 1}, {"atoms": "Si1–F3", "group": "F", "length_ang": 1.669, "bond_order": 0.53, "charge": -0.64, "hydrogen_bonds_accepted": 0, "angle_from_the_leaving_atom": 178}, {"atoms": "Si1–H8", "group": "H", "length_ang": 1.474, "bond_order": 0.92, "charge": -0.18, "angle_from_the_leaving_atom": 79}, {"atoms": "Si1–H9", "group": "H", "length_ang": 1.474, "bond_order": 0.92, "charge": -0.19, "angle_from_the_leaving_atom": 78}, {"atoms": "Si1–H10", "group": "H", "length_ang": 1.475, "bond_order": 0.92, "charge": -0.18, "angle_from_the_leaving_atom": 81}], "other_changing_bonds": [{"atoms": "O4–H13", "length_ang": 1.168, "bond_order": 0.46}, {"atoms": "O7–H13", "length_ang": 1.255, "bond_order": 0.38}]}, {"point": "the products' complex", "molecules": "SiH₃F + H₃O⁺ + 4 H₂O", "free_energy_at_25_C_kJ_per_mol": {"ωB97M-V": -0.4, "PBE0-D3(BJ)": 6.1, "r²SCAN-D4": 7.6, "LC-ωPBE-D3(BJ)": 5.8, "CCSD(T)": -2.4, "ωB97M-V in C-PCM": -3.8}, "energy_without_thermal_terms_by_ωB97M-V_kJ_per_mol": -55.0, "centre": "Si1", "centre's_charge": 1.07, "centre's_neighbours": [{"atoms": "Si1–O2", "group": "OH₂, which leaves", "length_ang": 2.571, "bond_order": 0.13, "charge": -0.7, "hydrogen_bonds_accepted": 1}, {"atoms": "Si1–F3", "group": "F", "length_ang": 1.654, "bond_order": 0.56, "charge": -0.62, "hydrogen_bonds_accepted": 0}, {"atoms": "Si1–H8", "group": "H", "length_ang": 1.474, "bond_order": 0.92, "charge": -0.17}, {"atoms": "Si1–H9", "group": "H", "length_ang": 1.474, "bond_order": 0.92, "charge": -0.18}, {"atoms": "Si1–H10", "group": "H", "length_ang": 1.474, "bond_order": 0.92, "charge": -0.18}]}], "barrier": {"at_25_C_kJ_per_mol": {"ωB97M-V": 45.6, "PBE0-D3(BJ)": 45.6, "r²SCAN-D4": 44.3, "LC-ωPBE-D3(BJ)": 45.9, "CCSD(T)": 51.7, "ωB97M-V in C-PCM": 47.2}, "range_over_the_methods_kJ_per_mol": 7.4, "that_range_as_percent_of_ωB97M-V's_barrier": 16, "by_ωB97M-V_it_runs": "from the separate reactants to saddle 1", "its_parts_by_ωB97M-V_kJ_per_mol": {"energy_in_a_vacuum": -5.4, "the_continuum": 0.1, "zero_point_energy": 6.0, "thermal_enthalpy": 0.1, "minus_T_times_entropy": 44.7}, "the_same_rise_by_the_structures'_B3LYP-D4_kJ_per_mol": 47.2}, "rates": [{"celsius": 25, "barrier_by_ωB97M-V_kJ_per_mol": 45.6, "log10_of_the_rate_per_second_with_1_mol_per_L_of_etchant_with_its_parts_together": {"ωB97M-V": 4.8, "PBE0-D3(BJ)": 4.8, "r²SCAN-D4": 5.0, "LC-ωPBE-D3(BJ)": 4.7, "CCSD(T)": 3.7, "ωB97M-V in C-PCM": 4.5}}, {"celsius": 80, "barrier_by_ωB97M-V_kJ_per_mol": 54.3, "log10_of_the_rate_per_second_with_1_mol_per_L_of_etchant_with_its_parts_together": {"ωB97M-V": 4.8, "PBE0-D3(BJ)": 4.8, "r²SCAN-D4": 5.0, "LC-ωPBE-D3(BJ)": 4.8, "CCSD(T)": 3.9, "ωB97M-V in C-PCM": 4.6}}], "net_reaction": {"about": "That bond's reaction with the neutral reagent, between separate molecules in the continuum with no explicit water, each at 1 mol/L but for water, which is pure. Against eight measured equilibria, ωB97M-V's net reactions are 28 kJ/mol (109%) too favourable for the four in which HF replaces a borate's OH, and 6 (47%) off on average for the rest. Against the NBS tables (Wagman et al., J. Phys. Chem. Ref. Data 11, Suppl. 2, 1982), ωB97M-V in SMD hydrates a lone HF 14 kJ/mol (43%) too weakly, and a water 4 kJ/mol (16%) too strongly, which by itself makes the side with HF too high.", "smiles": "F + O[SiH3] >> F[SiH3] + O", "free_energy_at_25_C_kJ_per_mol": {"ωB97M-V": -32.3, "PBE0-D3(BJ)": -30.3, "r²SCAN-D4": -33.2, "LC-ωPBE-D3(BJ)": -31.3, "CCSD(T)": -32.7, "ωB97M-V in C-PCM": -29.6}, "energy_without_thermal_terms_by_ωB97M-V_kJ_per_mol": -41.3}, "other_saddles_or_held_points": {"about": "These are the structures' own B3LYP-D4 energies, with no thermal terms, above the reactants' complex. None is on the paths above.", "list": [{"between": ["the reactants' complex", "an adduct"], "is_a_saddle": true, "energy_kJ_per_mol": 39.5, "changing_bonds_ang": ["Si–F 2.05", "F–H 1.29", "O–H 1.09"]}, {"between": ["intermediate 1", "an adduct"], "is_a_saddle": true, "energy_kJ_per_mol": 45.8, "changing_bonds_ang": ["O–H 1.21", "O–H 1.20"]}]}, "starts_in_the_search": 9223, "series": ["Si–OH, with H or SiH₃ on the centre, in which what changes is the number of SiH₃ groups on the centre", "Si–OH, with H or GeH₃ on the centre, in which what changes is the number of GeH₃ groups on the centre", "SiH₃–OH with each etchant"], "structures_ang": {"the separate cluster": ["O 1.187 0.352 0.331", "Si -0.380 0.057 -0.139", "H 1.720 -0.392 0.653", "H -0.431 -0.914 -1.261", "H -1.188 -0.471 0.990", "H -0.908 1.368 -0.574"], "the reactants' complex": ["Si 0.456 1.974 2.724", "O 0.107 0.922 1.478", "F -1.072 -1.444 1.613", "O 1.764 -1.446 -1.279", "O -0.884 -2.098 -0.677", "O 0.605 0.879 -1.028", "O -1.703 0.199 -2.040", "H -0.791 2.410 3.396", "H 1.348 1.324 3.714", "H 1.135 3.123 2.088", "H -0.349 0.057 1.640", "H -2.478 0.687 -1.715", "H 2.151 -1.669 -2.142", "H 2.453 -1.646 -0.624", "H -0.998 -1.745 0.609", "H 0.072 -2.032 -0.905", "H -1.306 -1.381 -1.206", "H 0.428 0.960 -0.021", "H 1.139 0.026 -1.153", "H -1.784 0.195 -3.008", "H -0.294 0.706 -1.464"], "saddle 1": ["Si -1.524 -1.201 0.232", "O -1.675 -1.168 -1.521", "F -1.317 -1.097 2.405", "O 0.711 -0.099 3.045", "O 2.144 0.023 0.894", "O 1.088 1.681 -1.111", "O -0.271 0.324 -2.859", "H -0.408 -2.152 0.394", "H -2.862 -1.691 0.609", "H -1.236 0.236 0.366", "H -1.851 -2.005 -1.981", "H -0.315 -0.588 2.739", "H 1.292 -0.002 2.212", "H 0.551 0.797 3.387", "H -0.916 -0.355 -2.279", "H 1.787 0.621 0.198", "H 3.054 0.321 1.048", "H 1.804 2.200 -1.516", "H 0.514 2.337 -0.680", "H 0.265 0.893 -2.204", "H -0.835 0.926 -3.376"], "intermediate 1": ["Si -2.028 0.474 1.442", "O -0.135 1.558 1.001", "F -3.479 -0.303 1.806", "O 2.012 -0.208 1.346", "O 1.479 -0.649 -1.170", "O -0.147 -2.619 -1.237", "O 0.195 1.541 -1.780", "H -1.459 -0.541 0.533", "H -1.471 0.553 2.806", "H -2.582 1.698 0.832", "H -0.042 1.695 0.032", "H 1.731 -0.518 -0.196", "H 2.907 0.112 1.547", "H 0.645 1.010 1.242", "H 1.865 -0.963 1.939", "H 0.988 0.188 -1.465", "H 0.818 -1.439 -1.219", "H -0.428 -2.861 -2.135", "H -0.965 -2.371 -0.774", "H -0.615 1.423 -2.304", "H 0.711 2.221 -2.243"], "saddle 2": ["Si 1.349 -1.505 -1.334", "O 0.355 0.423 -0.384", "F 2.007 -2.880 -2.014", "O -2.395 -0.651 1.672", "O 0.106 -0.123 2.339", "O 1.622 2.692 -1.144", "O -2.241 0.106 -0.620", "H 0.895 -0.788 -2.539", "H 0.303 -2.094 -0.478", "H 2.527 -0.948 -0.643", "H 0.816 1.263 -0.647", "H 0.392 0.366 0.598", "H -2.380 -0.297 0.559", "H -1.459 -0.509 2.018", "H -2.571 -1.607 1.706", "H 0.220 0.558 3.023", "H 0.657 -0.870 2.626", "H 2.549 2.520 -1.377", "H 1.236 3.074 -1.948", "H -2.728 0.938 -0.748", "H -1.260 0.331 -0.664"], "the products' complex": ["Si -0.509 -2.460 0.291", "O -0.004 -0.619 -1.431", "F -0.818 -3.612 1.436", "O -0.370 2.535 0.429", "O 2.348 -0.335 1.972", "O 1.559 0.958 -0.117", "O -2.082 1.142 -1.252", "H -1.514 -2.741 -0.750", "H 0.884 -2.737 -0.104", "H -0.710 -1.196 1.021", "H -0.799 -0.033 -1.508", "H 0.844 1.655 0.147", "H 1.865 0.470 0.727", "H -1.065 2.149 -0.157", "H -0.255 3.451 0.130", "H 1.622 -0.499 2.597", "H 3.021 0.138 2.487", "H 1.052 0.289 -0.695", "H 0.208 -0.921 -2.329", "H -2.396 1.598 -2.049", "H -2.880 0.767 -0.845"]}, "run_times": ["search by a learned potential (OrbMol-v2) plus a model of solvation, 2 runs (15 to 21 atoms): 392 to 852 s each on 16 vCPUs (AMD EPYC).", "convergence of saddles, with the descents to their ends, by B3LYP-D4 in C-PCM water, in PySCF, 4 runs (21 atoms): 303 to 540 s each on 4 vCPUs (AMD EPYC).", "relaxation of the lowest candidates by B3LYP-D4 in C-PCM water, in PySCF, 8 runs (2 to 21 atoms): 12 to 345 s each on 4 vCPUs (AMD EPYC, Intel Xeon).", "vibrations by B3LYP-D4 in C-PCM water, in PySCF, 5 runs (21 atoms): 178 to 319 s each on 16 vCPUs (AMD EPYC, Intel Xeon).", "def2-TZVPD single points in PySCF, in four functionals in SMD water, and in ωB97M-V also in C-PCM and a vacuum, 13 runs (2 to 21 atoms): 11 to 346 s each on 4 vCPUs (AMD EPYC, Intel Xeon).", "search by a learned potential (OrbMol-v2) plus a model of solvation, 4 runs (2 to 6 atoms): 10 to 18 s each on 4 vCPUs (AMD EPYC).", "vibrations by B3LYP-D4 in C-PCM water, in PySCF, 5 runs (2 to 15 atoms): 7 to 311 s each on 4 vCPUs (AMD EPYC)."]}